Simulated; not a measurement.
{"step": "Ru(cymene)(tmm)* → Ru(cyclo[C(C(CH3)2)CHCHC(CH3)CHCH])(tmm)* + H*", "abbreviations": {"tmm": "trimethylenemethane, C4H6", "cymene": "p-cymene, C10H14"}, "face": "Ru(0001)", "about": "Part of a network of reactions for the thermal atomic layer deposition of Ru on itself. The slab was cut from the crystal at rev-vdW-DF2's lattice (a = 2.711, c = 4.276 Å), and is 6.4 Å thick, with its lowest 50% of atoms held. In rev-vdW-DF2's tests of this slab with Cl, CO and an adatom, a finer k-mesh than the energies' moved an energy of adsorption by up to 0.01 eV (0.5%), a wider cell (where the site was the same) by 0.01 eV (0.6%), and more held layers by 0.07 eV (3.3%), where the percentages are of those energies' mean size.", "method": "Plane-wave PAW DFT in our DFT code. rev-vdW-DF2 made the structures and vibrations, from starts that learned potentials proposed, and r²SCAN+rVV10, optB88-vdW and RPBE are single points on those structures. optB88-vdW is close kin to rev-vdW-DF2, so their agreement shows little, and RPBE has no dispersion, so it binds large fragments too weakly. A star marks what is adsorbed. Each fragment is alone in its cell on a clean face, where a film that grows is crowded and rough. Energies are electronic, with no zero-point energy unless they say so. The slab is Ru100, with its lowest 50 atoms held, in a cell of 1.59 nm² by 25 Å, with a dipole correction. Its k-mesh is 2×2 shifted for structures and 3×3 shifted for energies, which are extrapolated from a Gaussian smearing of 0.2 eV. Each energy had a search for lower electronic states. rev-vdW-DF2's also tested for a magnet, and the other methods have spin only where it found one. Wavenumbers are with the slab held still, so by the reduced mass the stretch of a bond to one of its atoms is too low, by up to about half where that atom is much the lighter. Reactants and products are each at their lowest found, and apart, from runs that aren't among those timed here. For a metal complex that any cycle doses, a whole silane, H2, O2, O3 and N2O, that is only among the forms in which it lands from the gas. Free molecules and solids were relaxed in rev-vdW-DF2 too, in cells and meshes of their own, and each method has one cutoff for them and the slab. Atoms count as bonded within 1.22 times the sum of their covalent radii plus 0.1 Å, and hollows of different stacking aren't told apart.", "search": "The learned potential PET-MAD began 18 scans and 40 guesses with the bonds half made, and refined the lowest, which it also tried at 24 other places. Another learned potential climbed from 32 copies of the lowest tops. DFT tried 2 of the lowest paths, and a lower one may exist. Moves between sites and conformers are taken to be faster than the step. One calculator jumped between all these structures, which is the likely cause of any warning on its trajectory's energy.", "known_errors": ["Against 15 barriers of small molecules on Ru, Rh, Ir and NiAl, derived from measurements (three are those of functionals that match molecular beams, one of them RPBE), the mean absolute error was 0.41 eV (46% of the mean size) in rev-vdW-DF2, 0.50 (55%) in r²SCAN+rVV10, 0.35 (39%) in optB88-vdW and 0.16 (18%) in RPBE. On average rev-vdW-DF2 put the 7 from the gas 0.56 eV (77%) too low, the 5 splittings on the surface 0.29 eV (31%) too low and the 3 recombinations 0.28 eV (22%) too high. In rev-vdW-DF2, 29 differences between them of over 0.2 eV (0.87 on average) were 58% off, and 86% had the right sign. So rev-vdW-DF2 missed our pass mark (0.2 eV and 25%, with differences under 50% off and 85% right in sign). RPBE met it. Trends between faces are barely tested. No measured case had a halogen, a precursor or a large ligand, or was on Mo or a silicide.", "In all 26 whole reactions that were checked against tabulated enthalpies (of metal halides, carbonyls and RuO₄), all four methods put the way from the gaseous precursor to the film too far uphill, by a mean 1.6 to 1.9 eV a molecule (47% to 57% of the mean size). Their spread doesn't show this error, and how it's shared among the steps is unknown.", "A random 162 steps were searched again on PET-MAD alone, about three times as hard and from another seed. In rev-vdW-DF2 its top was over 0.1 eV lower (about 14% of a typical barrier) in 24, and that much higher in 11. Only 10 of the lower ones were converged saddles that lead to the products, and those were at most 0.5 eV lower.", "As a test of the program alone, VASP made r²SCAN+rVV10 single points on the same structures for 1099 steps of smaller fragments without spin. Its barriers differed from our DFT code's by a mean 0.004 eV (0.6% of their mean size), and by at most 0.03."], "outcome": "The top is a saddle that was converged on DFT's forces, with a negative curvature along its mode. DFT relaxations from its two sides gave the structures before and after it. Those could stop at 0.05 eV/Å, so either may be a shelf and no true minimum.", "top_above_the_reactants_eV": {"rev-vdW-DF2": 0.2, "r²SCAN+rVV10": 0.18, "optB88-vdW": 0.29, "RPBE": 0.38, "range": "0.20 eV, 76% of their mean size (0.11 eV without RPBE)"}, "top_above_the_free_molecule_eV": {"rev-vdW-DF2": -1.6, "r²SCAN+rVV10": -2.1, "optB88-vdW": -1.45, "RPBE": 1.41, "range": "3.51 eV, 214% of their mean size (0.65 eV without RPBE)", "signs": "differ, but only by RPBE's"}, "reaction_energy_eV": {"rev-vdW-DF2": -3.1, "r²SCAN+rVV10": -3.39, "optB88-vdW": -2.89, "RPBE": -2.24, "range": "1.15 eV, 40% of their mean size (0.50 eV without RPBE)", "signs": "agree"}, "rates": {"about": "By transition-state theory, at kT/h over the highest in free energy of the top and the two sides, with no tunnelling, diffusion or count of equivalent paths. Where two fragments meet, a constant is per site, and is to be multiplied by both coverages. The adsorbate's atoms vibrate harmonically on a rigid slab, with imaginary modes and those under 50 cm⁻¹ raised to that, which understates the entropy of what is loosely bound.", "°C": [200, 300, 400], "forward": {"rev-vdW-DF2_zero_point_change_to_the_top_eV": -0.12, "rev-vdW-DF2_prefactor_over_the_top_at_300_°C_per_s": "3.5e+12", "log10_rate_constant_per_s": {"rev-vdW-DF2": [11.6, 11.8, 12.0], "r²SCAN+rVV10": [11.9, 12.0, 12.2], "optB88-vdW": [10.7, 11.1, 11.3], "RPBE": [9.8, 10.3, 10.7], "range": [2.1, 1.7, 1.5], "range_without_RPBE": [1.2, 0.9, 0.9]}}, "backward": {"rev-vdW-DF2_zero_point_change_to_the_top_eV": 0.07, "rev-vdW-DF2_prefactor_over_the_top_at_300_°C_per_s": "3.4e+13", "log10_rate_constant_per_s": {"rev-vdW-DF2": [-22.4, -16.1, -11.6], "r²SCAN+rVV10": [-25.2, -18.4, -13.6], "optB88-vdW": [-21.2, -15.0, -10.8], "RPBE": [-15.1, -10.1, -6.5], "range": [10.1, 8.3, 7.1], "range_without_RPBE": [4.0, 3.4, 2.8]}}, "from_the_gas": {"about": "Of an ideal gas that is trapped at every collision, and then either leaves or takes this step, on 15 sites a nm².", "collisions_per_site_and_s_at_10_Pa": [4700.0, 4300.0, 4000.0], "log10_chance_per_collision": {"rev-vdW-DF2": [0.0, 0.0, 0.0], "r²SCAN+rVV10": [0.0, 0.0, 0.0], "optB88-vdW": [0.0, 0.0, 0.0], "RPBE": [-19.3, -16.9, -15.2], "range": [19.3, 16.9, 15.2], "range_without_RPBE": [0.0, 0.0, 0.0]}}}, "in_rev-vdW-DF2": {"apart": {"Ru(cymene)(tmm)*": "C to 1 Ru (×3); H to 1 Ru", "Ru(cyclo[C(C(CH3)2)CHCHC(CH3)CHCH])(tmm)*": "Ru to 4 Ru; C to 1 Ru (×8)", "H*": "H to 3 Ru"}, "along_the_path": {"before": {"eV_against_the_top_on_the_structures_mesh": -0.2, "parting_C22–H23_Å": 1.15, "bonded": "C to 1 Ru (×3); H to 1 Ru"}, "top": {"eV_against_the_top_on_the_structures_mesh": 0.0, "parting_C22–H23_Å": 1.44, "bonded": "C to 1 Ru (×4); H to 1 Ru"}, "after": {"eV_against_the_top_on_the_structures_mesh": -0.63, "parting_C22–H23_Å": 2.37, "bonded": "C to 1 Ru (×4); H to 3 Ru"}}, "at_the_top": {"bonds_to_the_slab_Å": {"C16–Ru(s)": [2.31], "C19–Ru(s)": [2.24], "C22–Ru(s)": [2.4], "H23–Ru(s)": [1.68], "C32–Ru(s)": [2.24]}, "own_bonds_Å": {"Ru1–C2": 2.16, "Ru1–C5": 2.03, "C2–C5": 1.44, "Ru1–C6": 2.16, "C5–C6": 1.44, "Ru1–C9": 2.19, "C5–C9": 1.44, "Ru1–C16": 2.3, "C12–C16": 1.52, "Ru1–C17": 2.22, "C16–C17": 1.46, "Ru1–C19": 2.33, "C17–C19": 1.46, "Ru1–C21": 2.35, "C19–C21": 1.47, "C21–C22": 1.49, "C22–C24": 1.53, "C22–C28": 1.53, "Ru1–C32": 2.33, "C21–C32": 1.47, "Ru1–C34": 2.23, "C16–C34": 1.46, "C32–C34": 1.46}, "bader_charge_e": -0.19, "bader_charges_e": {"Ru1": 0.67, "C2": -0.13, "C5": -0.07, "C6": -0.13, "C9": -0.14, "C12": 0.03, "C16": -0.14, "C17": -0.13, "C19": -0.19, "C21": -0.1, "C22": -0.05, "C24": 0.02, "C28": 0.02, "C32": -0.19, "C34": -0.14}, "work_function_eV": {"clean": 5.29, "with_it": 4.15}, "d_band_centre_of_the_bonded_atoms_when_clean_eV": -1.46, "largest_move_of_a_slab_atom_Å": 0.08, "wavenumbers_cm-1": "770i 38 49 55 76 84 102 114 134 154 173 176 199 228 232 236 249 280 283 305 345 356 369 372 387 410 412 432 441 463 471 482 566 571 601 642 724 735 749 752 764 766 788 853 854 861 880 893 910 919 924 932 933 976 987 997 1008 1013 1027 1032 1059 1095 1127 1130 1215 1217 1262 1276 1330 1331 1339 1340 1342 1359 1376 1384 1397 1413 1418 1426 1429 1437 1444 1445 1453 1848 2868 2896 2901 2924 2969 2971 2973 3004 3007 3023 3024 3027 3030 3032 3089 3094 3109 3110 3116", "structure_Å": "Ru1 0.00 0.00 4.08; C2 1.20 0.80 5.68; H3 1.25 1.89 5.69; H4 2.16 0.29 5.82; C5 0.00 0.14 6.10; C6 -1.21 0.81 5.67; H7 -1.24 1.90 5.68; H8 -2.17 0.31 5.81; C9 -0.01 -1.27 5.86; H10 -0.94 -1.83 6.02; H11 0.91 -1.84 6.02; C12 -0.02 2.94 2.85; H13 -0.02 2.99 3.96; H14 0.87 3.49 2.49; H15 -0.91 3.49 2.49; C16 -0.01 1.51 2.34; C17 -1.23 0.72 2.38; H18 -2.18 1.23 2.55; C19 -1.25 -0.74 2.25; H20 -2.17 -1.23 2.55; C21 0.01 -1.51 2.28; C22 0.01 -2.98 2.48; H23 0.02 -4.01 1.47; C24 -1.24 -3.52 3.17; H25 -2.16 -3.30 2.61; H26 -1.33 -3.10 4.18; H27 -1.19 -4.62 3.24; C28 1.28 -3.51 3.16; H29 1.37 -3.08 4.18; H30 1.23 -4.61 3.24; H31 2.19 -3.28 2.60; C32 1.25 -0.73 2.25; H33 2.18 -1.21 2.55; C34 1.22 0.73 2.36; H35 2.17 1.25 2.54; Ru(s) 0.00 1.65 0.04; Ru(s) -1.39 -0.71 0.02; Ru(s) 0.00 -3.07 0.08; Ru(s) 1.40 -0.71 0.02"}}, "notes": ["Ru(cymene)(tmm)* is taken as it lands from the gas, with no full bond from its Ru to the slab. A form with one may be much lower, and may be the one in which it lands on another face.", "Whatever has over nine atoms other than H is in a wider cell than the rest. Each energy is taken against its own cell's clean slab.", "In RPBE the reactant lies above the free molecule at this structure, so that method's rates here mean little."], "doubts": ["Some of these results are doubtful; see the notes after them."], "notes_on_the_results": {"doubts": ["Ru(cyclo[C(C(CH3)2)CHCHC(CH3)CHCH])(tmm)* has a ring that lies on the slab, and holds its Ru by only one carbon, so it's well on the way to splitting."]}, "run_times": ["a search for a fragment's poses with the learned potential PET-MAD (135 atoms): 1,266 s on 16 vCPUs (AMD EPYC).", "a search for a step's saddles with the learned potential PET-MAD (135 atoms): 1,115 s on 16 vCPUs (AMD EPYC).", "rev-vdW-DF2 search for a saddle and its ends in our DFT code, with the learned potential PET-MAD choosing the steps (135 atoms): 1,841 s on 16 vCPUs (AMD EPYC).", "rev-vdW-DF2 relaxation of a slab in our DFT code (100 atoms): 82 s on 16 vCPUs (AMD EPYC).", "rev-vdW-DF2 single point on a slab in our DFT code, with a search for lower electronic states, 2 runs (100 atoms): 47 to 779 s each on 16 vCPUs (AMD EPYC).", "r²SCAN+rVV10 single point on a slab in our DFT code, with a search for lower electronic states, 2 runs (100 to 135 atoms): 266 to 516 s each on 16 vCPUs (AMD EPYC).", "optB88-vdW single point on a slab in our DFT code, with a search for lower electronic states, 2 runs (100 to 135 atoms): 78 to 186 s each on 16 vCPUs (AMD EPYC).", "RPBE single point on a slab in our DFT code, with a search for lower electronic states, 2 runs (100 to 135 atoms): 54 to 149 s each on 16 vCPUs (AMD EPYC).", "searches for saddles and their ends with a learned potential, and not DFT (135 atoms): 18 s on one shared H100.", "a run of our DFT code that needed more memory (135 atoms): 1,266 s on 16 vCPUs (AMD EPYC).", "rev-vdW-DF2 single point on a slab in our DFT code, with a search for lower electronic states (135 atoms): 544 s on 32 vCPUs (AMD EPYC).", "rev-vdW-DF2 force constants of an adsorbate by finite differences in our DFT code, 6 runs (135 atoms): 1,600 to 1,935 s each on 16 vCPUs (AMD EPYC)."]}